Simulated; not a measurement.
{"title": "A matched pair for the selective deposition of Mo: MoCl₅, with Si(nPr)Cl₃ as the inhibitor, on TiN(100) and on SiO₂", "precursor": "MoCl₅ [molybdenum pentachloride]", "inhibitor": "Si(nPr)Cl₃ [trichloro(propyl)silane]", "co-reactant": "H₂ [hydrogen]", "series": ["Selective deposition: each precursor, after Si(nPr)Cl₃ [trichloro(propyl)silane], on two surfaces. The first is bare TiN(100), and the second is amorphous SiO₂ with 4.1 OH per nm²", "Selective deposition: MoCl₅ [molybdenum pentachloride], after each inhibitor, on two surfaces. The first is bare TiN(100), and the second is amorphous SiO₂ with 4.1 OH per nm²"], "method": "Plane-wave PAW DFT, on periodic slabs. Learned potentials quenched any glass and proposed the poses and paths, and r²SCAN+rVV10 refined the lowest, so it gives the structures, bond lengths and charges. The other functionals' energies are single points on those structures, with hybrids only where the slab has a gap. A lower pose or path may exist, and only a few sorts of first reaction were searched. On a layer those were up to three sorts at what is left of the surface, and one attack on the inhibitor.", "known_errors": "Such calculations failed our test of whether they predict a measured selectivity. A kinetic rule, which we fixed beforehand, turned their energies into a call of growth on one surface, on the other, or with no selectivity. It was right for 22 of 50 published cases (44%), where always saying “no selectivity” is right for 25. Of the 25 selective cases it got 6 and had 3 backwards, and it called 9 of the other 25 selective. Where all the functionals agreed it was right for 19 of 38. On 24 further cases it got 11, as does that same guess. This tests the slabs, the energies and that rule together, and says nothing of any one energy's accuracy. The simpler comparisons of rates that are given here weren't tested themselves, and neither they nor the methods' agreement should be read as a forecast of whether or where a film grows. Each surface is one small, ideal patch, which is taken to stay as it is. A rate is that of the most reactive site that was found, however scarce, so a face with few such sites can seem as reactive as one with many. Steps, grain boundaries, dirt, later reactions, the precursor's decomposition in the gas and the growth of nuclei are left out, so a ratio of first steps' rates isn't a film's selectivity. This method's transition states missed our check against measurements: r²SCAN+rVV10 put 18 of 19, mostly of small molecules on silicon and metals, lower against the gas than experiments do, and was off by 0.38 eV on average (76% of their mean size, or 3.7 decades in a rate at 250 °C), and rev-vdW-DF2 by 0.30 eV (59%). A second check judged r²SCAN+rVV10's mean errors by pass marks that we fixed beforehand. Its measurements are mostly of small molecules, and its desorptions mostly of weakly bound ones, near 200 K. The 55 free-energy barriers to desorption from metals were 22% off, mostly too high, which passes, but is no better than guessing one value for all (rev-vdW-DF2 was 30% off, mostly too low, and misses). Without Au and Ag r²SCAN+rVV10's error is 32%, which would miss. The 31 on bare oxides and graphite were 18% off, which passes (rev-vdW-DF2 was 29% off, and misses). The 20 prefactors of desorption were 1.5 decades off, mostly too high, which only just passes, but is no better than guessing one value for all. The 16 free-energy barriers to a first reaction on metals were 26% off, mostly too low, which misses (rev-vdW-DF2 was 26% off, mostly too low, and misses). The 14 free-energy barriers to a layer's decomposition on metals were 51% off, mostly too high, which misses, and is no better than guessing one value for all (rev-vdW-DF2 was 50% off, and misses). The worst was four times too high, in a perfect layer that left its fragments no free site, and 3 more layers gave no value. The 10 chances that a precursor reacts at a collision were 4.2 decades off, too high in 8, which misses, and is no better than guessing one value for all (rev-vdW-DF2 was 4.0 decades off, too high in 8, and misses). About half of those references are our estimates from the dose that saturates a face, whereas the calculation is for its best site. The 12 chances that H₂ or CH₄ reacts at a collision with a metal were 1.6 decades off, too high in 12, which passes (rev-vdW-DF2 was 1.0 decades off, too high in 10, and passes). The 43 full layers' densities were 27% off, which misses. On metals the outcome was right for 42 of 43 molecules that react on heating, and 18 of 27 that leave whole, which misses. Another 5 of its slowest cases hadn't ended. No rate was checked for a precursor of Mo, Ru or Hf, on a native oxide, or for any precursor on a layer. The SiO₂ slab isn't in its lowest form. The values here count from the slab as it was prepared, unless they say otherwise.", "definitions": "Energies are electronic ones, in eV, with no zero-point term. A binding energy, a top and a reaction energy count from the surface and the molecule apart, and are negative where they lie lower. A reaction's top is its highest saddle, or what stands in for one, and its products may lie higher still. Its barrier is that top above the whole molecule's bound state, as it's given. No barrier was searched between that state and the gas or a path's start, so the desorption barrier is taken as the binding's size. A reaction's values are those of the site where its path was followed, and its product may lie lower at another. A table of the fastest reaction's rates takes each method's own fastest at each temperature. But on a layer each reaction's way in from the gas was followed too, and gives the top where it's the harder step. A layer's loss counts from the intact layer, with any co-reactant apart. It's that of one of the better-held molecules, so a weaker one may go sooner, and the last ones later. A method that has no value for it is given r²SCAN+rVV10's in the fates. Those and the uptakes are a freshly dosed layer's, before any co-reactant. A star marks what is bound to the surface, and ·H a molecule or ligand that has taken up a hydrogen.", "rates": {"about": "Rates are by transition-state theory, from each named method's energies on r²SCAN+rVV10's structures, with a value for each temperature. The spread is the range of the methods' logarithms. rev-vdW-DF2 and optB88-vdW are close kin, so their agreement shows little. Gases are ideal, with their translation, rigid rotation, symmetry number and spin. Calculated vibrations are r²SCAN+rVV10's harmonic ones, of the whole molecule and of the surface's light atoms that it engages. A small imaginary one counts as real, and any under 50 cm⁻¹ is raised to that. Vibrations from the clean face are r²SCAN+rVV10's harmonic ones for the same sort of state without the inhibitor, so they leave out any entropy that crowding takes. Estimated vibrations come from a rule of ours, which turns a gas's rigid motions into soft vibrations and is fitted to calculated ones, so their prefactors are only typical ones. On 919 calculated states, most of them outside that fit, it misses the free energy's thermal part by 12% on average (about 13-fold in a rate at 280 °C), and by far more with bulky ligands, so it's shifted to match a like calculated state where there is one. Every site is taken to cover 0.2 nm², to match the calculated one, to ignore its neighbours and to trap each molecule that strikes it while it's empty. Desorption follows from that by detailed balance. “At once” marks a constant over kT/h, about 10¹³ s⁻¹, where this theory fails and no spread is given. A reaction's rate is how fast an unreacted site is converted for good, if that were its only reaction. A product can fall back until its by-product leaves, or until a further step uses it up, which is assumed to take a second. Only the time that a site spends unreacted is counted, so a rate can exceed that step's. A layer's group that leaves as a molecule counts as lost only once it's in the gas. The rate includes the wait for a molecule, so it can't exceed the collisions, and methods that all reach that limit may still differ on the barrier. Tunnelling, other conformers and a weakly bound molecule's free gliding are left out, so the spread isn't the whole error. These are single steps on an ideal face, and not rates of growth.", "celsius": [250, 400, 550], "pressures_Pa": {"precursor": 10, "inhibitor": 100, "co-reactant": 100}}, "surfaces": {"TiN(100)": {"is": "bare TiN(100)", "work_function_eV": {"r²SCAN+rVV10": 2.79}}, "SiO₂": {"is": "amorphous SiO₂ with 4.1 OH per nm²", "note": "This is one patch of 1.5 nm² of one glass, whose sites differ from each other and from other patches'. It has strained small rings, and hollows about 5 Å deep.", "slab's_band_edges_from_the_vacuum_eV": {"r²SCAN+rVV10": {"highest_filled": -8.15, "lowest_empty": -1.93}, "HSE06-D3(BJ)": {"highest_filled": -9.09, "lowest_empty": -1.75}}}}, "precursor_on_the_clean_surfaces": {"TiN(100)": {"cell": "1.16 nm², 104 atoms before the gas, 3×3 k-points and 510 eV", "whole_molecule": {"held_by": "4 bonds between its Cl and the face's Ti and 1 bond between its Mo and the face's N", "shortest_distances_Å": {"its Cl to the face's Ti": 2.42, "its Mo to the face's N": 2.23}, "its_most_stretched_bond": "Mo–Cl, by 10%", "bader_charge_of_the_bound_molecule_e": -1.43, "binding_energy_eV": {"r²SCAN+rVV10": -6.57, "rev-vdW-DF2": -5.69, "optB88-vdW": -5.89, "spread": "0.88 eV (13%)"}, "vibrations": "calculated", "desorption": {"log10_prefactor_per_second_at_400_C": 18.9, "log10_rate_constant_per_second": {"r²SCAN+rVV10": [-43.1, -29.3, -20.5], "rev-vdW-DF2": [-34.6, -22.7, -15.1], "optB88-vdW": [-36.6, -24.2, -16.4], "spread": [8.5, 6.6, 5.4]}}}, "fastest_reaction_by_r²SCAN+rVV10_at_400_C": {"equation": "MoCl₅ → MoCl₄* + Cl*", "doubts": ["Some of these results are doubtful; see the notes after them."], "sort": "scission of its Mo–Cl bond", "lengths_at_its_top_Å": {"Mo–Cl, parting": 3.46}, "bader_charge_of_the_gas's_atoms_at_its_end_e": -1.78, "barrier_eV": {"r²SCAN+rVV10": 0.94, "rev-vdW-DF2": 0.86, "optB88-vdW": 0.83, "spread": "0.11 eV (12%)"}, "top_eV": {"r²SCAN+rVV10": -5.63, "rev-vdW-DF2": -4.83, "optB88-vdW": -5.07, "spread": "0.80 eV (14%)"}, "reaction_energy_eV": {"r²SCAN+rVV10": -6.79, "rev-vdW-DF2": -5.97, "optB88-vdW": -6.19, "spread": "0.82 eV (12%)"}, "vibrations": "calculated", "log10_prefactor_per_second_at_400_C": 12.8, "notes_on_the_results": {"doubts": ["By r²SCAN+rVV10 at 400 °C its product mostly falls back, so its rate rests on the assumed further step, and would be higher if that is quicker."]}}, "log10_rate_of_the_fastest_reaction_per_site_per_second": {"r²SCAN+rVV10": [2.2, 1.7, 1.4], "rev-vdW-DF2": [2.8, 2.2, 1.8], "optB88-vdW": [2.9, 2.3, 1.9], "spread": [0.7, 0.6, 0.5]}}, "SiO₂": {"cell": "1.45 nm², 101 atoms before the gas, 1×1 k-points and 540 eV", "whole_molecule": {"held_by": "1 bond between its Mo and the face's O and 1 hydrogen bond between its Cl and the face's H", "shortest_distances_Å": {"its Mo to the face's O": 2.28, "its Cl to the face's H": 2.11}, "bader_charge_of_the_bound_molecule_e": -0.04, "binding_energy_eV": {"r²SCAN+rVV10": -1.08, "rev-vdW-DF2": -0.9, "optB88-vdW": -1.18, "HSE06-D3(BJ)": -1.15, "spread": "0.28 eV (26%)"}, "vibrations": "calculated", "desorption": {"log10_prefactor_per_second_at_400_C": 17.6, "log10_rate_constant_per_second": {"r²SCAN+rVV10": [8.3, 10.4, 11.7], "rev-vdW-DF2": [10.0, 11.7, 12.8], "optB88-vdW": [7.4, 9.7, 11.1], "HSE06-D3(BJ)": [7.6, 9.9, 11.3], "spread": [2.6, 2.0, 1.7]}}}, "fastest_reaction_by_r²SCAN+rVV10_at_400_C": {"equation": "O–H* + MoCl₅ → O–MoCl₄* + HCl", "doubts": ["Some of these results are doubtful; see the notes after them."], "sort": "exchange of its Cl with the face's O–H", "lengths_at_its_top_Å": {"O–H, parting": 1.83, "H–Cl, forming": 1.31, "Mo–O, forming": 1.96}, "barrier_eV": {"r²SCAN+rVV10": 0.66, "rev-vdW-DF2": 0.6, "optB88-vdW": 0.56, "HSE06-D3(BJ)": 0.64, "spread": "0.10 eV (15%)"}, "top_eV": {"r²SCAN+rVV10": -0.41, "rev-vdW-DF2": -0.31, "optB88-vdW": -0.62, "HSE06-D3(BJ)": -0.51, "spread": "0.31 eV (76%)"}, "reaction_energy_with_the_by_product_in_the_gas_eV": {"r²SCAN+rVV10": -0.2, "rev-vdW-DF2": -0.15, "optB88-vdW": -0.4, "HSE06-D3(BJ)": -0.35, "spread": "0.25 eV (125%)"}, "the_same_with_the_product_settled_to_a_lower_form_which_the_rates_do_not_use_eV": {"r²SCAN+rVV10": -0.67, "rev-vdW-DF2": -0.5, "optB88-vdW": -0.65, "HSE06-D3(BJ)": -0.72, "spread": "0.22 eV (33%)"}, "desorption_barrier_of_the_by_product_eV": {"r²SCAN+rVV10": 0.34, "rev-vdW-DF2": 0.31, "optB88-vdW": 0.4, "HSE06-D3(BJ)": 0.37, "spread": "0.09 eV (26%)"}, "vibrations": "calculated", "log10_prefactor_per_second_at_400_C": 13.3, "notes_on_the_results": {"doubts": ["Another proposed path, which might be lower, came to nothing in DFT."]}}, "log10_rate_of_the_fastest_reaction_per_site_per_second": {"r²SCAN+rVV10": [3.1, 2.3, 1.8], "rev-vdW-DF2": [2.2, 1.6, 1.2], "optB88-vdW": [4.1, 3.7, 3.1], "HSE06-D3(BJ)": [3.8, 3.0, 2.4], "spread": [1.9, 2.1, 1.9]}, "other_reactions": [{"equation": "MoCl₅ → MoCl₄* + Cl*", "no_result": "DFT followed it, but its top, its product or its rate was unsound, so its values are left out. As calculated it wasn't clearly faster than those that are given, though it might be."}]}}, "inhibitor_on_the_clean_surfaces": {"TiN(100)": {"cell": "1.16 nm², 104 atoms before the gas, 3×3 k-points and 510 eV", "whole_molecule": {"held_by": "1 bond between its Si and the face's N and 3 bonds between its Cl and the face's Ti", "shortest_distances_Å": {"its Si to the face's N": 1.72, "its Cl to the face's Ti": 2.5}, "its_most_stretched_bond": "Si–Cl, by 17%", "bader_charge_of_the_bound_molecule_e": -0.04, "binding_energy_eV": {"r²SCAN+rVV10": -1.91, "rev-vdW-DF2": -1.63, "optB88-vdW": -1.82, "spread": "0.28 eV (15%)"}, "vibrations": "calculated", "desorption": {"log10_prefactor_per_second_at_400_C": 18.4, "log10_rate_constant_per_second": {"r²SCAN+rVV10": [1.3, 5.2, 7.6], "rev-vdW-DF2": [4.1, 7.3, 9.3], "optB88-vdW": [2.2, 5.9, 8.1], "spread": [2.8, 2.1, 1.7]}}}, "fastest_reaction_by_r²SCAN+rVV10_at_400_C": {"equation": "Si(nPr)Cl₃ → SiC₃H₇Cl₂* + Cl*", "sort": "a reaction in which its Si–Cl bond parts", "lengths_at_its_top_Å": {"Si–Cl, parting": 2.17}, "bader_charge_of_the_gas's_atoms_at_its_end_e": -1.3, "barrier_eV": {"rev-vdW-DF2": 1.24, "optB88-vdW": 1.25}, "top_eV": {"r²SCAN+rVV10": -0.55, "rev-vdW-DF2": -0.39, "optB88-vdW": -0.56, "spread": "0.17 eV (31%)"}, "reaction_energy_eV": {"r²SCAN+rVV10": -2.6, "rev-vdW-DF2": -2.23, "optB88-vdW": -2.52, "spread": "0.37 eV (14%)"}, "vibrations": "calculated", "log10_prefactor_per_second_at_400_C": 14.1}, "log10_rate_of_the_fastest_reaction_per_site_per_second": {"r²SCAN+rVV10": [2.5, 3.6, 2.7], "rev-vdW-DF2": [2.2, 2.7, 0.6], "optB88-vdW": [2.3, 3.9, 2.3], "spread": [0.3, 1.2, 2.1]}, "other_reactions": [{"equation": "Si(nPr)Cl₃ → Si(nPr)Cl₂* + Cl*", "r²SCAN+rVV10": {"top_eV": -1.75, "reaction_energy_eV": -2.1}, "notes_on_the_results": {"doubts": ["At 400 °C its product mostly falls back."]}}]}, "SiO₂": {"cell": "1.45 nm², 101 atoms before the gas, 1×1 k-points and 540 eV", "whole_molecule": {"held_by": "2 hydrogen bonds between its Cl and the face's H", "shortest_distances_Å": {"its Cl to the face's H": 2.34}, "bader_charge_of_the_bound_molecule_e": 0.04, "binding_energy_eV": {"r²SCAN+rVV10": -0.82, "rev-vdW-DF2": -0.78, "optB88-vdW": -1.09, "HSE06-D3(BJ)": -0.99, "ωB97M-V": -0.88, "spread": "0.31 eV (38%)"}, "vibrations": "calculated", "desorption": {"log10_prefactor_per_second_at_400_C": 17.4, "log10_rate_constant_per_second": {"r²SCAN+rVV10": [10.8, 12.3, 13.2], "rev-vdW-DF2": [11.2, 12.6, "at once"], "optB88-vdW": [8.2, 10.3, 11.6], "HSE06-D3(BJ)": [9.3, 11.1, 12.2], "ωB97M-V": [10.3, 11.9, 12.9], "spread": [3.0, 2.3, null]}}}, "fastest_reaction_by_r²SCAN+rVV10_at_400_C": {"equation": "O–H* + Si(nPr)Cl₃ → O–Si(nPr)Cl₂* + HCl", "sort": "exchange of its Cl with the face's O–H", "lengths_at_its_top_Å": {"O–H, parting": 0.97, "Si–Cl, parting": 2.23, "H–Cl, forming": 2.19, "Si–O, forming": 1.95}, "barrier_eV": {"r²SCAN+rVV10": 1.28, "rev-vdW-DF2": 1.29, "optB88-vdW": 1.46, "HSE06-D3(BJ)": 1.38, "ωB97M-V": 1.34, "spread": "0.18 eV (14%)"}, "top_eV": {"r²SCAN+rVV10": 0.46, "rev-vdW-DF2": 0.51, "optB88-vdW": 0.36, "HSE06-D3(BJ)": 0.39, "ωB97M-V": 0.45, "spread": "0.15 eV (33%)"}, "reaction_energy_with_the_by_product_in_the_gas_eV": {"r²SCAN+rVV10": -0.51, "rev-vdW-DF2": -0.44, "optB88-vdW": -0.62, "HSE06-D3(BJ)": -0.58, "ωB97M-V": -0.56, "spread": "0.18 eV (35%)"}, "the_same_with_the_product_settled_to_a_lower_form_which_the_rates_do_not_use_eV": {"r²SCAN+rVV10": -0.67, "rev-vdW-DF2": -0.6, "optB88-vdW": -0.78, "HSE06-D3(BJ)": -0.76, "ωB97M-V": -0.71, "spread": "0.18 eV (27%)"}, "desorption_barrier_of_the_by_product_eV": {"r²SCAN+rVV10": 0.48, "rev-vdW-DF2": 0.46, "optB88-vdW": 0.54, "HSE06-D3(BJ)": 0.49, "ωB97M-V": 0.43, "spread": "0.11 eV (23%)"}, "vibrations": "calculated", "log10_prefactor_per_second_at_400_C": 11.4}, "log10_rate_of_the_fastest_reaction_per_site_per_second": {"r²SCAN+rVV10": [-6.5, -5.3, -4.5], "rev-vdW-DF2": [-7.0, -5.7, -4.8], "optB88-vdW": [-5.6, -4.6, -3.9], "HSE06-D3(BJ)": [-5.8, -4.8, -4.1], "ωB97M-V": [-6.4, -5.2, -4.5], "spread": [1.4, 1.1, 0.9]}}}, "inhibitor_layers": {"TiN(100)": {"form": "a layer of SiC₃H₇Cl₂ and Cl from Si(nPr)Cl₃, held by Si–Ti and Cl–Ti bonds (Si(nPr)Cl₃ → SiC₃H₇Cl₂* + Cl*)", "doubts": ["Some of these results are doubtful; see the notes after them."], "molecules_in_the_cell": 3, "molecules_per_nm2": 1.7, "height_Å": 5.8, "bonds_to_the_face_of_its_largest_fragment": {"Si–Ti": {"for_each_molecule": 1.0, "mean_Å": 2.62}, "Cl–Ti": {"for_each_molecule": 2.0, "mean_Å": 2.66}}, "share_of_the_face_hidden_from_above": 0.79, "widest_opening_from_above_Å": 3.3, "widest_opening_with_one_missing_Å": 5.7, "energy_of_adding_the_first_eV": {"r²SCAN+rVV10": -2.56, "rev-vdW-DF2": -2.19, "optB88-vdW": -2.46, "spread": "0.37 eV (14%)"}, "loss_by_H₂": {"equation": "C₃H₇Cl₂Si* + H₂ → C₃H₈Cl₂Si + H*", "doubts": ["Some of these results are doubtful; see the notes after them."], "top_eV": {"r²SCAN+rVV10": 0.98, "rev-vdW-DF2": 1.05, "optB88-vdW": 1.08, "spread": "0.10 eV (10%)"}, "note": "In r²SCAN+rVV10 its top is crossed far faster than this, and the rate is set by the escape of what leaves.", "reaction_energy_with_the_by_product_adsorbed_eV": {"r²SCAN+rVV10": 0.46, "rev-vdW-DF2": 0.63, "optB88-vdW": 0.58, "spread": "0.17 eV (37%)"}, "reaction_energy_with_the_by_product_in_the_gas_eV": {"r²SCAN+rVV10": 1.97, "rev-vdW-DF2": 1.98, "optB88-vdW": 2.15, "spread": "0.18 eV (9%)"}, "vibrations": "calculated", "log10_rate_per_molecule_per_second": {"r²SCAN+rVV10": [-9.8, -5.7, -3.2], "rev-vdW-DF2": [-9.9, -5.8, -3.3], "optB88-vdW": [-11.5, -7.0, -4.3], "spread": [1.7, 1.3, 1.1]}, "notes_on_the_results": {"doubts": ["The layer is crowded, in that its weakest molecule gains 0.3 eV less than a lone one in r²SCAN+rVV10. Any one molecule's loss can relieve that, so a fast loss may only thin the layer."]}}, "notes_on_the_results": {"doubts": ["The program warned of the cell with 1 molecule (density in vacuum).", "The program warned of the cell with 2 molecules (density in vacuum).", "The program warned of the cell with 3 molecules (density in vacuum).", "The program warned of the cell with 4 molecules (density in vacuum).", "The program warned of the layer with a hole (density in vacuum)."]}}, "SiO₂": {"form": "a layer of SiC₃H₇Cl₂ from Si(nPr)Cl₃, held by Si–O bonds, in place of some of the face's H (Si(nPr)Cl₃ + H* → SiC₃H₇Cl₂* + HCl)", "molecules_in_the_cell": 4, "molecules_per_nm2": 2.8, "height_Å": 4.1, "bonds_to_the_face": {"Si–O": {"for_each_molecule": 1.0, "mean_Å": 1.63}}, "share_of_the_face_hidden_from_above": 0.9, "widest_opening_from_above_Å": 2.2, "widest_opening_with_one_missing_Å": 4.4, "face's_protons_left_in_the_cell": {"O–H": 2}, "energy_of_adding_the_first_eV": {"r²SCAN+rVV10": -0.7, "rev-vdW-DF2": -0.65, "optB88-vdW": -0.85, "HSE06-D3(BJ)": -0.8, "ωB97M-V": -0.76, "spread": "0.20 eV (29%)"}, "notes_on_the_results": {"doubts": ["By r²SCAN+rVV10 this form wouldn't be taken up in 100 s at 100 Pa and then stay for a second, between 100 and 300 °C, so the layer may not form."]}}}, "precursor_on_a_full_layer": {"TiN(100)": {"note": "These take the layer as given, though r²SCAN+rVV10 doesn't show it to stay at 550 °C.", "cell": "1.78 nm², with 202 atoms in the slab and its layer, 2×2 k-points and a cutoff of 510 eV", "not_searched": ["The products of scission of its Mo–Cl bond didn't keep their bonds as DFT relaxed them."], "whole_molecule": {"held_by": "bonding of its Cl to the face's Ti and bonding of its Mo to an inhibitor's Cl", "shortest_distances_Å": {"its Mo to an inhibitor's Cl": 2.5, "its Cl to the face's Ti": 2.41}, "height_of_its_Mo_above_the_undisturbed_layer's_highest_heavy_atom_Å": -0.7, "bader_charge_of_the_bound_molecule_e": -1.0, "binding_energy_eV": {"r²SCAN+rVV10": -3.35, "rev-vdW-DF2": -2.69, "optB88-vdW": -3.01, "spread": "0.66 eV (20%)"}, "vibrations": "estimated", "desorption": {"log10_prefactor_per_second_at_400_C": 19.3, "log10_rate_constant_per_second": {"r²SCAN+rVV10": [-12.2, -5.2, -0.7], "rev-vdW-DF2": [-5.9, -0.3, 3.3], "optB88-vdW": [-8.9, -2.6, 1.4], "spread": [6.3, 4.9, 4.0]}}}, "fastest_reaction_by_r²SCAN+rVV10_at_400_C": {"equation": "[C₃H₇Cl₂Si]* + MoCl₅ → Cl* + [C₃H₇Cl₂Si]MoCl₄*, where the inhibitor's group is in square brackets", "doubts": ["Some of these results are doubtful; see the notes after them."], "sort": "an attack at the Cl that anchors the inhibitor, with a ligand going to the face's Ti", "vibrations": "estimated", "notes_on_the_results": {"doubts": ["A constrained structure stands in for its transition state, so its rate is rough. By r²SCAN+rVV10 at 400 °C its product mostly falls back, so its rate rests on the assumed further step, and would be higher if that is quicker.", "No top was located before its product, and none is given. A constrained structure beyond that product stands in for one in its rates, which would be about the same without it."]}}, "log10_rate_of_the_fastest_reaction_per_site_per_second": {"r²SCAN+rVV10": [-3.7, -2.9, -2.4], "rev-vdW-DF2": [-3.7, -2.9, -2.4], "optB88-vdW": [-3.3, -2.5, -2.1], "spread": [0.4, 0.4, 0.3]}}, "SiO₂": "It wasn't calculated, since this layer isn't shown to stay at any of these temperatures, by any of the methods."}, "precursor_on_a_layer_with_one_molecule_missing": {"TiN(100)": {"note": "These take the layer as given, though r²SCAN+rVV10 doesn't show it to stay at 550 °C.", "cell": "1.78 nm², with 188 atoms in the slab and its layer, 2×2 k-points and a cutoff of 510 eV", "not_searched": ["No further reaction was searched, since in the learned potential the precursor reacts freely with the face itself."], "whole_molecule": {"held_by": "bonding of its Cl to the face's Ti and bonding of its Mo to the face's N", "shortest_distances_Å": {"its Cl to the face's Ti": 2.4}, "height_of_its_Mo_above_the_undisturbed_layer's_highest_heavy_atom_Å": -3.4, "bader_charge_of_the_bound_molecule_e": -1.33, "binding_energy_eV": {"r²SCAN+rVV10": -5.77, "rev-vdW-DF2": -5.04, "optB88-vdW": -5.29, "spread": "0.73 eV (13%)"}, "vibrations": "estimated", "desorption": {"log10_prefactor_per_second_at_400_C": 19.3, "log10_rate_constant_per_second": {"r²SCAN+rVV10": [-35.5, -23.3, -15.6], "rev-vdW-DF2": [-28.5, -17.8, -11.1], "optB88-vdW": [-30.9, -19.7, -12.6], "spread": [7.0, 5.5, 4.5]}}}, "fastest_reaction_by_r²SCAN+rVV10_at_400_C": {"equation": "MoCl₅ → MoCl₄* + Cl*", "doubts": ["Some of these results are doubtful; see the notes after them."], "sort": "scission of its Mo–Cl bond", "lengths_at_its_top_Å": {"Mo–Cl, parting": 3.55}, "barrier_eV": {"r²SCAN+rVV10": 0.98, "rev-vdW-DF2": 0.92, "optB88-vdW": 0.91, "spread": "0.07 eV (7%)"}, "top_eV": {"r²SCAN+rVV10": -4.79, "rev-vdW-DF2": -4.11, "optB88-vdW": -4.38, "spread": "0.68 eV (14%)"}, "reaction_energy_eV": {"r²SCAN+rVV10": -5.71, "rev-vdW-DF2": -5.01, "optB88-vdW": -5.25, "spread": "0.70 eV (12%)"}, "vibrations": "from the clean face and estimated", "log10_prefactor_per_second_at_400_C": 13.2, "notes_on_the_results": {"doubts": ["By r²SCAN+rVV10 at 400 °C its product mostly falls back, so its rate rests on the assumed further step, and would be higher if that is quicker.", "Its saddle wasn't followed down to the reactants and the products."]}}, "log10_rate_of_the_fastest_reaction_per_site_per_second": {"r²SCAN+rVV10": [-0.7, -0.4, -0.2], "rev-vdW-DF2": [-0.3, -0.1, 0.0], "optB88-vdW": [-0.4, -0.2, 0.0], "spread": [0.4, 0.3, 0.2]}}, "SiO₂": "It wasn't calculated, since this layer isn't shown to stay at any of these temperatures, by any of the methods."}, "comparison": {"about": "These are calculated steps on ideal slabs, and no forecast of whether or where a film grows, even where the methods agree. A rule that we built on such steps called 22 of 50 published cases of selective deposition rightly (44%), where always saying “no selectivity” gets 25. What follows comes from the same states as the rates above. The precursor's uptake is how often an empty site gains it for at least a second. Where the bound molecule stays that long, every collision is assumed to count, less any that a calculated saddle before that state turns back. Otherwise it's the collisions times the chance of its likeliest reaction that leaves its central atom there. It has a range where a product can fall back or carry that atom off, or where the whole molecule, if it ignored its neighbours, would fill most sites but leaves within a second, as the further step that uses that state up takes a second or no time. Where r²SCAN+rVV10 has a by-product leave within that second, its calculated exit is the further step, and gives no range. By our own criterion the inhibitor stays where a lone molecule takes the layer's form within 100 s at 100 Pa, and then can't return to the gas within a second. A form that loses an H to a metal, or an acidic one to a bare metallic nitride's N or a metal's adsorbed O (whose hop to the metal is assumed), stays instead unless it's over 0.2 eV uphill in free energy, with that H adsorbed or gone as H₂ at 0.1 Pa, and always where we lack the H's energy. The layer is then taken to be complete, unless heat removes one of its molecules, or takes one over the top of a scission on a metal (other than a β hydrogen's), within a second, which may only thin it, and the precursor then has no rate. Nor has it where a form that wouldn't last crosses such a top, or loses one of two fragments other than H, sooner than it returns to the gas. Otherwise, where no form stays the surface is taken to be clean, though a few molecules may still break there, and where only another form does, whose layer wasn't calculated, the precursor has no rate. A layer is full by our own cut-off on what a further molecule gains, and a missing molecule's site is as it was before the inhibitor came. Further bonds, cross-links and reactions of a molecule's leftover ligands are left out, and only a few sorts of loss were searched. A form that has given off a by-product is assumed not to return, though on a hydroxylated oxide it might, by taking a neighbouring OH's proton.", "the_inhibitor's_fate": {"TiN(100)": {"note": "These leave out its decomposition, which has no calculated rate.", "r²SCAN+rVV10": ["stays unless it decomposes", "stays unless it decomposes", "doesn't stay"], "rev-vdW-DF2": ["stays unless it decomposes", "stays unless it decomposes", "doesn't stay"], "optB88-vdW": ["stays unless it decomposes", "stays unless it decomposes", "doesn't stay"]}, "SiO₂": {"r²SCAN+rVV10": ["reacts too slowly to stay", "reacts too slowly to stay", "reacts too slowly to stay"], "rev-vdW-DF2": ["reacts too slowly to stay", "reacts too slowly to stay", "reacts too slowly to stay"], "optB88-vdW": ["reacts too slowly to stay", "reacts too slowly to stay", "reacts too slowly to stay"], "HSE06-D3(BJ)": ["reacts too slowly to stay", "reacts too slowly to stay", "reacts too slowly to stay"], "ωB97M-V": ["reacts too slowly to stay", "reacts too slowly to stay", "reacts too slowly to stay"]}}, "log10_of_the_precursor's_uptake_on_TiN(100)_over_that_on_SiO₂": {"without the inhibitor": {"r²SCAN+rVV10": [1.0, 1.8, 2.2], "rev-vdW-DF2": [2.0, 2.5, 2.8], "optB88-vdW": [0.0, 0.4, 1.0], "spread": [2.0, 2.1, 1.8]}}, "at_400_C": {"the inhibitor": "By r²SCAN+rVV10, on TiN(100) the inhibitor stays unless it decomposes, and on SiO₂ it reacts too slowly to stay. On TiN(100) each of its molecules keeps a reactive group on its Si, whose further reactions are left out. On TiN(100) no rate is given for the layer's loss by heat.", "without the inhibitor": "By r²SCAN+rVV10, on TiN(100) the precursor binds by 6.6 eV and stays, and is assumed to be taken up at every collision, which is an upper limit, as any barrier on its way in is left out. On SiO₂ the precursor is taken up by reacting (O–H* + MoCl₅ → O–MoCl₄* + HCl), at about 10^2 s⁻¹. On SiO₂ that reaction may have an easier way than the one that is given, so the rate may be too low. Its calculated uptake is at least tenfold faster on TiN(100) by r²SCAN+rVV10 and rev-vdW-DF2, but within tenfold on the two by optB88-vdW. It's over 1 s⁻¹ on both by all 3 methods."}}, "run_times": {"about": "Measured hours of all the calculations that this pair draws on, most of which other records share. A card is a GPU.", "programs": ["dft", "dft", "PET-MAD-S 1.6.0", "simple-dftd3 1.7"], "r²SCAN+rVV10": {"core_hours": 1280.3}, "rev-vdW-DF2": {"core_hours": 117.49}, "optB88-vdW": {"core_hours": 100.61}, "HSE06-D3(BJ)": {"core_hours": 1.68, "card_hours": 0.12}, "ωB97M-V": {"core_hours": 1.12, "card_hours": 0.11}, "searches, and other runs": {"core_hours": 327.23, "card_hours": 0.17}}}